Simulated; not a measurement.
{"formula": "Li2ZrS3", "space_group": "C2/m", "property": "Bader charges", "method": {"name": "r²SCAN, with Bader's analysis of the density", "program": "our DFT code", "known_error": "In our tests on over 100 crystals, our DFT code's and VASP's mean charges of an element differed by 0.01 e in the median, and by about 0.3 e at most, in perchlorates, where our DFT code's match a calculation with all the electrons."}, "notes": ["A Bader charge is not an oxidation state: in a salt it's usually smaller, and in an alloy it also counts how the atoms share the space.", "Our own script averages the atoms' charges, and gives any maximum of the density on a bond between two like atoms of a non-metal or metalloid to those atoms.", "The remaining notes are on the crystal's structure and ground state.", "The gap in r²SCAN is typically 20 to 30% too narrow, by our tests."], "values": {"mean_charges_e": {"Li": 0.91, "Zr": 2.22, "S": -1.35}, "mean_basin_volumes_Å3": {"Li": 3.7, "Zr": 12.2, "S": 29.5}}, "structure": {"cell": {"a": 6.421, "b": 11.113, "c": 6.435, "beta": 109.55}, "sites": [["Li", "2a", 0, 0, 0], ["Li", "2d", 0, 0.5, 0.5], ["Li", "4g", 0, 0.3335, 0], ["Zr", "4h", 0, 0.167, 0.5], ["S", "4i", 0.2352, 0, 0.7443], ["S", "8j", 0.2466, 0.1726, 0.2588]], "relaxed_in": "r²SCAN", "starting_structure": "a calculated one, made by putting other elements into a structure from the Materials Project or the Crystallography Open Database and relaxing it with the learned potential PET-OMat"}, "ground_state": {"method": "r²SCAN", "program": "our DFT code", "energy_above_hull_meV_per_atom": 0, "magnetic_order": "none"}, "run_times": {"this_property": ["Our DFT code, r²SCAN single point with Bader charges (12 atoms, 192 k-points): 9 s on 4 vCPUs (AMD EPYC)."]}}